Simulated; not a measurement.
{"formula": "Ba5ZrN4F2", "space_group": "Amm2", "property": "effective masses", "method": {"name": "r²SCAN without spin–orbit coupling or phonons, as the bare bands' conductivity masses, averaged over each edge's carriers at 300 K", "program": "The DFT code and BoltzTraP2 26.3.1", "known_error": "In our tests against HSE06 with spin–orbit coupling, r²SCAN's mean masses were 8% off for the electrons of 12 semiconductors and 13% off for the holes of nine, which were mostly too light."}, "notes": ["A carrier's mass is the harmonic mean over directions.", "The distance to the next band is the least at one k-point, among the states within 0.1 eV of the edge.", "Coordinates of k are in the reciprocal axes of the conventional cell.", "The remaining notes are on the crystal's structure and ground state.", "The gap in r²SCAN is typically 20 to 30% too narrow, by our tests."], "structure": {"cell": {"a": 7.802, "b": 10.595, "c": 6.431}, "sites": [["Ba", "2a", 0, 0, 0], ["Ba", "8f", 0.2785, 0.1802, 0.4903], ["Zr", "2b", 0.5, 0, 0.0132], ["N", "4c", 0.2805, 0, 0.2041], ["N", "4e", 0.5, 0.1608, 0.8215], ["F", "4d", 0, 0.2116, 0.7641]], "relaxed_in": "r²SCAN", "starting_structure": "a calculated one from the Alexandria database"}, "values": {"electron_mass_mₑ": 0.65, "electron_masses_by_direction_mₑ": {"along b": 0.46, "along a": 0.61, "along c": 1.3}, "electron_density_of_states_mass_mₑ": 0.68, "effective_density_of_conduction_states_at_300_K_per_cm3": 1.4e+19, "conduction_bottom_at": "Γ", "distance_to_the_next_conduction_band_eV": 0.8, "hole_mass_mₑ": 1.4, "hole_masses_by_direction_mₑ": {"along b": 0.93, "along c": 1.0, "along a": 13}, "hole_density_of_states_mass_mₑ": 2.4, "effective_density_of_valence_states_at_300_K_per_cm3": 9e+19, "valence_top_at": "zone-boundary point k = (0.5, 0, 0)", "distance_to_the_next_valence_band_eV": 0.0}, "ground_state": {"method": "r²SCAN", "program": "dft", "energy_above_hull_meV_per_atom": 35, "magnetic_order": "none"}, "run_times": {"this_property": ["r²SCAN single point with band energies, 2 runs (12 atoms, 45 k-points): 21 s (bands at 42 k-points) and 29 s (bands at 49 k-points) on 4 vCPUs (AMD EPYC).", "r²SCAN single point with band energies, 4 runs (12 atoms, 45 k-points): from 22 s (bands at 182 k-points) to 36 s (bands at 249 k-points) on 16 vCPUs (AMD EPYC), summing to 2.0 min.", "BoltzTraP2, band interpolation and Boltzmann transport (12 atoms, 4 bands, 494 irreducible k-points): 10 s on 4 vCPUs (Intel Xeon).", "Together these used 37 vCPU-minutes."]}}